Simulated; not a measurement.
{"series": "Co(iPr-amd)2* → Co(CH3CH(CH2)NC(CH3)NCH(CH3)CH3)(iPr-amd)* + H* (iPr-amd is N,N'-diisopropylacetamidinate, C8H17N2), on the clean faces of conductors", "what_changes": "the face", "about": "These values are gathered from the members' own records, and the series may have further members that aren't given here. A pair of members is compared in the methods that have both. The methods disagree on it if two put it in opposite orders, each by more than any stated margin, and it's otherwise too close to tell if one is within that margin. Signs are counted likewise. A percentage is null where the mean size is within the margin. Agreement between methods doesn't show that they're right.", "quantities": [{"quantity": "the reaction's energy, in eV", "methods_and_checks": ["Plane-wave PAW DFT. rev-vdW-DF2 made the structures and vibrations, from starts that learned potentials proposed, and r²SCAN+rVV10, optB88-vdW and RPBE are single points on those structures. optB88-vdW is close kin to rev-vdW-DF2, so their agreement shows little, and RPBE has no dispersion, so it binds large fragments too weakly. A star marks what is adsorbed. Each fragment is alone in its cell on a clean face, where a film that grows is crowded and rough. Energies are electronic, with no zero-point energy unless they say so. Against 9 binding energies of H, O and small molecules on Ru, Rh and Ir, derived from measurements, the mean absolute error was 0.33 eV (29% of the mean size) in rev-vdW-DF2, 0.49 (43%) in r²SCAN+rVV10, 0.33 (29%) in optB88-vdW and 0.29 (25%) in RPBE. In rev-vdW-DF2, all of them were too strong. RPBE's error is mostly that of NH₃ and two alkanes, which it binds too weakly or not at all. In rev-vdW-DF2, 7 differences between them of over 0.2 eV (0.61 on average) were 25% off, and 100% had the right sign. So rev-vdW-DF2 missed our pass mark (0.2 eV and 25%, with differences under 50% off and 85% right in sign). Trends between faces are barely tested. No measured case had a halogen, a precursor or a large ligand, or was on Mo or a compound. In all 26 whole reactions that were checked against tabulated enthalpies (of metal halides, carbonyls and RuO₄), all four methods put the way from the gaseous precursor to the film too far uphill, by a mean 1.6 to 1.9 eV a molecule (47% to 57% of the mean size). Their spread doesn't show this error, and how it's shared among the steps is unknown."], "members": [{"member": "Co(0001)", "note": "Co(CH3CH(CH2)NC(CH3)NCH(CH3)CH3)(iPr-amd)* changes the cell's moment by +0.5 μB in rev-vdW-DF2, but by +2.9 in r²SCAN+rVV10, so their magnetic states may differ.", "rev-vdW-DF2": -0.93, "r²SCAN+rVV10": -0.93, "optB88-vdW": -0.76, "RPBE": -0.38}, {"member": "CoAl(110)", "note": "Co(iPr-amd)2* has a moment, but r²SCAN+rVV10 would make the whole slab a magnet. So that method ran without spin, and its energy includes rev-vdW-DF2's change with spin, of -0.14 eV. Co(iPr-amd)2* had the program's warning on its electronic state: unconfirmed state. Co(CH3CH(CH2)NC(CH3)NCH(CH3)CH3)(iPr-amd)* has a moment, but r²SCAN+rVV10 would make the whole slab a magnet. So that method ran without spin, and its energy includes rev-vdW-DF2's change with spin, of -0.19 eV.", "rev-vdW-DF2": -1.08, "r²SCAN+rVV10": -1.19, "optB88-vdW": -0.88, "RPBE": -0.44}, {"member": "CoSi(100)", "note": "Co(iPr-amd)2* has a moment, but r²SCAN+rVV10 would make the whole slab a magnet. So that method ran without spin, and its energy includes rev-vdW-DF2's change with spin, of -0.08 eV. Co(CH3CH(CH2)NC(CH3)NCH(CH3)CH3)(iPr-amd)* has a moment, but r²SCAN+rVV10 would make the whole slab a magnet. So that method ran without spin, and its energy includes rev-vdW-DF2's change with spin, of -0.00 eV.", "rev-vdW-DF2": -0.16, "r²SCAN+rVV10": -0.29, "optB88-vdW": -0.09, "RPBE": 0.05}], "agreement": {"margin": 0.05, "all methods but RPBE": {"on_each_member's_sign": {"agree": 3, "disagree": 0}, "on_each_pair's_order": {"agree": 3, "disagree": 0}}, "all methods": {"on_each_member's_sign": {"agree": 2, "disagree": 0, "too_close_to_tell": 1}, "on_each_pair's_order": {"agree": 3, "disagree": 0}}, "r²SCAN+rVV10 against rev-vdW-DF2": {"on_each_member's_sign": {"agree": 3, "disagree": 0}, "on_each_pair's_order": {"agree": 3, "disagree": 0}, "mean_difference": -0.08, "mean_absolute_difference_as_percent_of_the_mean_size": 11.1, "mean_absolute_difference_in_changes_between_members_as_percent_of_their_mean_size": 14.1}, "optB88-vdW against rev-vdW-DF2": {"on_each_member's_sign": {"agree": 3, "disagree": 0}, "on_each_pair's_order": {"agree": 3, "disagree": 0}, "mean_difference": 0.147, "mean_absolute_difference_as_percent_of_the_mean_size": 20.3, "mean_absolute_difference_in_changes_between_members_as_percent_of_their_mean_size": 14.1}, "RPBE against rev-vdW-DF2": {"on_each_member's_sign": {"agree": 2, "disagree": 0, "too_close_to_tell": 1}, "on_each_pair's_order": {"agree": 3, "disagree": 0}, "mean_difference": 0.467, "mean_absolute_difference_as_percent_of_the_mean_size": 64.5, "mean_absolute_difference_in_changes_between_members_as_percent_of_their_mean_size": 46.7}}}, {"quantity": "the barrier, as the rise from the reactants to the highest of them, the top and the products, in eV", "methods_and_checks": ["Plane-wave PAW DFT. rev-vdW-DF2 made the structures and vibrations, from starts that learned potentials proposed, and r²SCAN+rVV10, optB88-vdW and RPBE are single points on those structures. optB88-vdW is close kin to rev-vdW-DF2, so their agreement shows little, and RPBE has no dispersion, so it binds large fragments too weakly. A star marks what is adsorbed. Each fragment is alone in its cell on a clean face, where a film that grows is crowded and rough. Energies are electronic, with no zero-point energy unless they say so. Against 15 barriers of small molecules on Ru, Rh, Ir and NiAl, derived from measurements (three are those of functionals that match molecular beams, one of them RPBE), the mean absolute error was 0.41 eV (46% of the mean size) in rev-vdW-DF2, 0.50 (55%) in r²SCAN+rVV10, 0.35 (39%) in optB88-vdW and 0.16 (18%) in RPBE. On average rev-vdW-DF2 put the 7 from the gas 0.56 eV (77%) too low, the 5 splittings on the surface 0.29 eV (31%) too low and the 3 recombinations 0.28 eV (22%) too high. In rev-vdW-DF2, 29 differences between them of over 0.2 eV (0.87 on average) were 58% off, and 86% had the right sign. So rev-vdW-DF2 missed our pass mark (0.2 eV and 25%, with differences under 50% off and 85% right in sign). RPBE met it. Trends between faces are barely tested. No measured case had a halogen, a precursor or a large ligand, or was on Mo or a silicide. In all 26 whole reactions that were checked against tabulated enthalpies (of metal halides, carbonyls and RuO₄), all four methods put the way from the gaseous precursor to the film too far uphill, by a mean 1.6 to 1.9 eV a molecule (47% to 57% of the mean size). Their spread doesn't show this error, and how it's shared among the steps is unknown."], "members": [{"member": "Co(0001)", "note": "Co(CH3CH(CH2)NC(CH3)NCH(CH3)CH3)(iPr-amd)* changes the cell's moment by +0.5 μB in rev-vdW-DF2, but by +2.9 in r²SCAN+rVV10, so their magnetic states may differ. The top changes the cell's moment by -1.2 μB in rev-vdW-DF2, but by +1.0 in r²SCAN+rVV10, so their magnetic states may differ. Each method takes the free molecule at its own lowest spin, with 1 unpaired electron in rev-vdW-DF2, but 3 in r²SCAN+rVV10 and 3 in RPBE. On the surface they all began from rev-vdW-DF2's spin, so one that favours another may bind it too weakly, by up to several tenths of an eV.", "rev-vdW-DF2": 0.87, "r²SCAN+rVV10": 1.16, "optB88-vdW": 1.03, "RPBE": 1.54}, {"member": "CoAl(110)", "note": "Co(iPr-amd)2* has a moment, but r²SCAN+rVV10 would make the whole slab a magnet. So that method ran without spin, and its energy includes rev-vdW-DF2's change with spin, of -0.14 eV. Co(iPr-amd)2* had the program's warning on its electronic state: unconfirmed state. Co(CH3CH(CH2)NC(CH3)NCH(CH3)CH3)(iPr-amd)* has a moment, but r²SCAN+rVV10 would make the whole slab a magnet. So that method ran without spin, and its energy includes rev-vdW-DF2's change with spin, of -0.19 eV. The top has a moment, but r²SCAN+rVV10 would make the whole slab a magnet. So that method ran without spin, and its energy includes rev-vdW-DF2's change with spin, of -0.01 eV. Each method takes the free molecule at its own lowest spin, with 1 unpaired electron in rev-vdW-DF2, but 3 in r²SCAN+rVV10 and 3 in RPBE. On the surface they all began from rev-vdW-DF2's spin, so one that favours another may bind it too weakly, by up to several tenths of an eV. ", "rev-vdW-DF2": 0.47, "optB88-vdW": 0.77, "RPBE": 1.42}, {"member": "CoSi(100)", "note": "Co(iPr-amd)2* has a moment, but r²SCAN+rVV10 would make the whole slab a magnet. So that method ran without spin, and its energy includes rev-vdW-DF2's change with spin, of -0.08 eV. Co(CH3CH(CH2)NC(CH3)NCH(CH3)CH3)(iPr-amd)* has a moment, but r²SCAN+rVV10 would make the whole slab a magnet. So that method ran without spin, and its energy includes rev-vdW-DF2's change with spin, of -0.00 eV. The top has a moment, but r²SCAN+rVV10 would make the whole slab a magnet. So that method ran without spin, and its energy includes rev-vdW-DF2's change with spin, of -0.06 eV. Each method takes the free molecule at its own lowest spin, with 1 unpaired electron in rev-vdW-DF2, but 3 in r²SCAN+rVV10 and 3 in RPBE. On the surface they all began from rev-vdW-DF2's spin, so one that favours another may bind it too weakly, by up to several tenths of an eV. ", "rev-vdW-DF2": 0.52, "r²SCAN+rVV10": 0.49, "optB88-vdW": 0.62, "RPBE": 0.63}]}]}